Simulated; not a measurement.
{"molecule": "Rh(SiH3)(CO)4", "what": "The cross section and rate for the ionisation of tetracarbonyl(silyl)rhodium by electrons, with its polarisability, in the gas", "formula": "C4H3O4RhSi", "ligands": {"SiH3": "silyl", "CO": "carbonyl"}, "about": "Each species is calculated as one molecule in vacuum, in its lowest form found. Molecules are chosen to fill series, and some have never been made.", "series": ["The ions of M(SiH3)(CO)4, in the gas", "The ions of Rh(CO)4X, in the gas", "The ions of Rh(SiH3)(CO)ₙ, in the gas"], "method": {"structure": "The lowest form found of the neutral, a singlet, from starts that the learned potential OrbMol-v2 proposed. It was relaxed in ωB97X-D3(BJ), in PySCF.", "cross_section": "The binary-encounter-Bethe (BEB) model of Kim and Rudd (Phys. Rev. A 50, 3954), a formula with no fitted constant, on the binding and kinetic energies of Hartree–Fock orbitals from PySCF 2.15.1. Those are in def2-TZVP. The level with the largest share (99%) of the orbital that ωB97X-D3(BJ)'s ion lacks is moved to ωB97M-V's vertical ionisation energy, as is any that lies above that, and the others keep Hartree–Fock's energies, which are often too deep. The rates depend strongly on those levels, so they're rougher than the peak. It's the total over all the ions that a collision gives, but leaves out excitation followed by autoionisation. Orbitals of like energies are listed together. Atoms beyond Ne have that basis uncontracted, and SBKJC core potentials, after Huo and Kim (Chem. Phys. Lett. 319, 576). Ionisation from those cores is left out.", "on_G₀W₀'s_levels": "The same sum, on ωB97X-D3(BJ)'s orbitals in that basis, with their binding energies from PySCF's G₀W₀ (density-fitted, by analytic continuation), and with no level moved. Each estimates a band of the photoelectron spectrum, without spin–orbit coupling, though beyond about 20 eV a real band often breaks up into satellites. Levels that DFT puts deeper than 40 eV only keep DFT's energies, and are marked so. A level's make-up is Löwdin's, in the free atoms' orbitals.", "dipole_and_polarisability": "ωB97M-V without its VV10 term, in PySCF, with all electrons in x2c-TZVPPall and diffuse functions. The polarisability is the electronic part alone, from the dipole in small static fields."}, "checks_against_measurements": ["On 1 measured peak cross section of a transition metal's compound, BEB on Hartree–Fock's levels is off by 0.30 Å² (2.0%), but that is too few to judge. BEB on G₀W₀'s levels is off by 9.7%.", "The rates, and the cross sections away from the peak, aren't checked.", "On 23 measured first photoelectron bands of transition metals' compounds (mostly closed shells), G₀W₀ is off by a mean of 0.25 eV (2.6%) and at most 0.7 eV, which passes the limit of 5% that was set beforehand. Their deeper levels aren't checked.", "On 16 measured polarisabilities (of hydrides, halides, three metallocenes and OsO4), ωB97M-V is off by a mean of 0.31 Å³ (3.6%), which passes the limit of 6% that was set beforehand, as do its trends. It had no case like this one, so this counts as unchecked."], "vertical_ionisation_energy_eV": {"ωB97M-V": 8.87, "PBE0-D3(BJ)": 8.96, "r²SCAN-D4": 9.03, "B2GP-PLYP-D3(BJ)": 9.25}, "Hartree–Fock_orbitals_[binding_eV,kinetic_eV,electrons]": [[10.1, 59.4, 4, "moved to the ionisation energy"], [10.5, 35.1, 2], [12.5, 44.8, 4], [13.5, 41.4, 4], [17.5, 48.4, 2], [17.7, 53.0, 10], [18.4, 52.3, 10], [18.8, 34.0, 2], [20.0, 30.3, 2], [22.3, 68.8, 6], [23.0, 63.2, 2], [41.6, 77.8, 8], [65.8, 64.9, 6], [103.3, 43.3, 2], [310.4, 436.2, 8], [562.6, 794.4, 8]], "BEB_cross_section_Å²": {"10 eV": 0.26, "12 eV": 0.896, "15 eV": 2.33, "20 eV": 5.19, "30 eV": 11.2, "50 eV": 16.7, "70 eV": 18.5, "100 eV": 18.7, "200 eV": 15.8, "500 eV": 9.72, "1000 eV": 6.01}, "its_peak": {"eV": 88, "Å²": 18.8}, "BEB_rate_coefficient_for_Maxwellian_electrons_m³_per_s": {"kT = 2 eV": {"value": 4.7e-16, "with_the_methods'_highest_and_lowest_ionisation_energies": [3.9e-16, 4.7e-16]}, "kT = 3 eV": {"value": 3.3e-15, "with_the_methods'_highest_and_lowest_ionisation_energies": [3e-15, 3.3e-15]}, "kT = 5 eV": {"value": 2.1e-14, "with_the_methods'_highest_and_lowest_ionisation_energies": [2e-14, 2.1e-14]}, "kT = 10 eV": {"value": 1.1e-13, "with_the_methods'_highest_and_lowest_ionisation_energies": [1.1e-13, 1.1e-13]}}, "on_G₀W₀'s_levels": {"G₀W₀_levels_[binding_eV,kinetic_eV,electrons,make-up]": [[8.9, 59.7, 4, "49% Rh 4d"], [10.1, 38.6, 2, "35% Si 3p, 24% Rh 4d"], [10.8, 55.2, 4, "60% Rh 4d, 20% H 1s"], [12.4, 31.2, 4, "37% H 1s, 28% Si 3p"], [15.7, 55.4, 4, "48% O 2p, 25% C 2p"], [16.1, 54.7, 4, "57% O 2p, 27% C 2p"], [16.1, 56.6, 2, "29% Rh 4d, 24% O 2p"], [16.2, 52.5, 8, "57% O 2p, 27% C 2p"], [16.7, 50.5, 6, "53% O 2p, 30% C 2p"], [18.0, 26.3, 2, "36% Si 3s, 27% H 1s"], [19.3, 68.5, 6, "49% O 2p, 22% C 2s"], [19.7, 53.1, 2, "28% O 2p, 27% C 2s"], [35.3, 79.0, 8, "57% O 2s"], [58.1, 65.3, 6, "98% Rh 4p", "DFT's"], [91.5, 43.9, 2, "94% Rh 4s", "DFT's"], [283.7, 435.4, 8, "99% C 1s", "DFT's"], [525.8, 793.7, 8, "100% O 1s", "DFT's"]], "BEB_cross_section_Å²": {"10 eV": 0.237, "12 eV": 1.1, "15 eV": 2.95, "20 eV": 7.01, "30 eV": 13.9, "50 eV": 19.9, "70 eV": 21.6, "100 eV": 21.6, "200 eV": 18.0, "500 eV": 11.0, "1000 eV": 6.76}, "its_peak": {"eV": 84, "Å²": 21.8}, "BEB_rate_coefficient_for_Maxwellian_electrons_m³_per_s": {"kT = 2 eV": 5.7e-16, "kT = 3 eV": 4.3e-15, "kT = 5 eV": 2.7e-14, "kT = 10 eV": 1.4e-13}, "agreement": "Its first level, at 8.94 eV, is within 1% of ωB97M-V's vertical ionisation energy without its spin–orbit shift. Its peak is 16% above that on Hartree–Fock's levels, and its rate at kT = 3 eV is 27% above theirs."}, "in_ωB97M-V": {"dipole_moment_D": 1.23, "mean_polarisability_Å³": 18.3}, "atoms_in_ωB97X-D3(BJ)_Å": "Rh 0.000 0.000 0.000; Si -0.833 -2.230 -0.296; H 0.257 -3.169 -0.675; H -1.454 -2.747 0.953; H -1.865 -2.287 -1.365; C 0.531 -0.209 -1.865; O 0.831 -0.349 -2.954; C 0.693 1.842 0.241; O 1.091 2.894 0.379; C -1.870 0.393 0.396; O -2.965 0.602 0.625; C 1.081 -0.846 1.386; O 1.700 -1.359 2.192", "run_times": ["ωB97X-D3(BJ) relaxations of a neutral species, with its vibrations, and its single points in four functionals and with spin–orbit coupling, and its ions at that structure, its Hartree–Fock orbitals and its dipole in small fields, in PySCF (13 atoms): 1,994 s on 8 vCPUs (AMD EPYC).", "ωB97X-D3(BJ) single points of a neutral and its cation, with the neutral's Hartree–Fock orbitals and G0W0 levels, in PySCF (13 atoms): 153 s on 8 vCPUs (AMD EPYC)."]}